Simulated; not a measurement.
{"material": "perovskite BaZrO₃ with 2 Ca for Ba in 8 formula units, with its cations in a quasi-random order, stress-free", "wanted": "its permittivity, soft modes and gap, as a capacitor's dielectric", "series": ["perovskite BaZrO₃ with n times 1 Ca for Ba, with its cations in a quasi-random order, stress-free: the share changes", "perovskite AZrO₃ with 2 Ca for A in 8 formula units, with its cations in a quasi-random order, stress-free: A changes", "perovskite BaMO₃ with 2 Ca for Ba in 8 formula units, with its cations in a quasi-random order, stress-free: M changes"], "method": "Plane-wave PAW DFT in VASP 6.6.1 (a patched build, r10), at 0 K and without spin, in a neutral periodic cell, Ba₆Ca₂Zr₈O₂₄. It has a cutoff of 600 eV, mostly the GW potentials, a correction for Pulay stress, and 8 k-points, moved a quarter of a step off Γ. Its cations' order is the one in that cell whose pair correlations are nearest to a random alloy's. The learned potential PET-MAD searched for distortions from 34 shaken starts, and PBEsol relaxed its lowest 3 minima and went on from the lowest. As the cell repeats, its added Ca atoms form endless rows of sites under 4 Å apart. Each functional relaxed the atoms and the lattice itself, and went on downhill wherever a vibration at Γ was unstable, alone or with a strain, whose stiffness was taken from the learned potential. So only distortions with this cell's period were tried. Force constants are by central differences: along all 117 directions in PBEsol, and along the soft and polar ones (23 in r²SCAN+rVV10 and 22 in the LDA) in the others, with PBEsol's between the rest. Optical permittivities and Born charges are by perturbation theory, which VASP doesn't have for meta-GGAs. So each permittivity that is labelled r²SCAN+rVV10 has that functional's structure and forces, but PBEsol's optical part and Born charges on that structure. For fields of 1 MV/cm, the atoms are relaxed at fixed strain under the field's forces on their zero-field Born charges, with the symmetry that the field leaves. Gaps are on a finer mesh through Γ. A hybrid's is for the r²SCAN+rVV10 structure, as PBEsol's gap there plus the hybrid's change from it on a coarse mesh. The dielectric-dependent hybrid is PBE0 with its share of exact exchange set to 1 over PBEsol's mean optical permittivity there.", "definitions": "Permittivities are relative and at fixed strain, for one domain with classical ions at 0 K, and have no part from moving walls, hopping defects or carriers. a, b and c are the conventional axes of the ideal perovskite structure, as this cell deforms them. Where it shears them, values along a, b and c are along the three perpendicular directions that lie nearest to them. A mean is a third of the trace. A numerical range is for every force constant being 0.1 eV/Å² stiffer or softer, and a permittivity is given as over a value where a direction that carries a dipole is too flat to resolve. The permittivity between two fields is the change in electric displacement over the change in field, each applied to the relaxed cell. An axis's soft mode is the lowest transverse vibration that gives at least a tenth of the ions' permittivity along it, or else the one that gives most. Where several give about a tenth, a slight change in the forces can change which that is. A negative frequency is an imaginary one. A polar distortion is one that allows a polarisation which the ions on their ideal sites wouldn't, and may be only a dopant's off-centring. Shifts are from the nearest ideal sites, less the anions' mean shift. Their polarisation has no part from the electrons, and includes that of the atoms that move around a dopant or vacancy, which isn't ferroelectricity. Space groups hold within 0.012 Å, and coordinations are Hoppe's effective ones. A cell's framework is the bonds of the cations on Zr's sites, up to 1.3 times each one's mean length. The cell counts as its phase while it keeps most of the ideal framework's bonds, gains few others, and keeps roughly its shape, so it may be tilted, distorted, or rebuilt around a dopant.", "known_errors": ["Against measurements, where the first method is judged by marks that were set beforehand. In these checks alone, a cell with any polar distortion counts as having a 1/ε of 0, since none of the measured crystals is ferroelectric.", "1/ε of zirconates, hafnates, scandates and like perovskites at room temperature, in r²SCAN+rVV10, PBEsol and the LDA: 22 values are off by a mean 10%, 13% and 11%, or with signs −2.5%, −8% and −2.3% (mark 20%). That passes.", "1/ε between undoped oxides or their axes, in r²SCAN+rVV10, PBEsol and the LDA: 20 changes are off by 23%, 24% and 26% of their mean size (mark 50%); the sign is right in 20, 20 and 20 of 20 (mark 80%). That passes. Scored again afterwards, with each polar cell's own permittivity: 20 changes are off by 24%, 26% and 26% of their mean size; the sign is right in 20, 19 and 20 of 20.", "1/ε with doping or alloying, in rutile, perovskites and MgO, where Al in rutile has only a sign, in r²SCAN+rVV10, PBEsol and the LDA: 7 changes are off by 132%, 122% and 136% of their mean size (mark 50%); the sign is right in 8, 5 and 7 of 10 (mark 80%). That misses. Scored again afterwards, with each polar cell's own permittivity: 7 changes are off by 62%, 72% and 63% of their mean size; the sign is right in 8, 6 and 7 of 10.", "The permittivity in a field has no check against measurements for such oxides.", "Undoped oxides' soft modes at room temperature, in r²SCAN+rVV10, PBEsol and the LDA: 11 values are off by a mean 17%, 27% and 15%, or with signs −14%, −27% and −9% (mark 15%). That misses.", "Undoped oxides' lattice constants at room temperature, in r²SCAN+rVV10, PBEsol and the LDA: 12 values are off by a mean 0.2%, 0.3% and 1.2%, or with signs −0.2%, −0.3% and −1.2% (mark 0.5%). That passes.", "Undoped oxides' optical permittivity, which for the first method is PBEsol's on its structure, in r²SCAN+rVV10, PBEsol and the LDA: 7 values are off by a mean 15%, 16% and 15%, or with signs 15%, 16% and 15% (mark 10%). That misses.", "Undoped oxides' gaps, mostly optical ones, in HSE06, the dielectric-dependent hybrid, r²SCAN+rVV10, PBEsol and the LDA: 18 values are off by a mean 8%, 6%, 29%, 42% and 40%, or with signs −2.6%, 3.0%, −29%, −42% and −40% (mark 10%); 11 changes are off by 38%, 20%, 38%, 48% and 43% of their mean size (mark 50%); the sign is right in 10, 11, 10, 9 and 10 of 11 (mark 80%). That passes.", "A ferroelectric cell's permittivity is that of one frozen domain. So a dopant or strain that makes it more polar can lower it here, and yet raise it at room temperature, by bringing the Curie point nearer. No such permittivity has a check against measurements.", "A finer k-mesh moved a soft mode's force constant by up to 0.1 eV/Å² in rutile, anatase and SrTiO₃, which is about 3% of a permittivity of 100, and 30% of one of 1,000. Equivalent axes can differ by as much. Four cases were repeated whole on finer meshes, which moved their gaps by under 1%.", "In the first 63 repeats in Quantum ESPRESSO, with other potentials, PBEsol's 1/ε differed by a median 3%. Soft crystals differed more: KTaO₃'s permittivity was about 330 here and 2,500 there, and BaO's 109 and 75.", "A doped cell is one arrangement, and not an average over them. So the arrangement, and the cell's shape, can decide the sign of a change, and of a trend with the share.", "The learned potential slightly favours polar forms. Of the first 135 cells that were searched again from another seed, two ended lower, by 1 and 4 meV per formula unit. "], "doubts": ["Some of these results are doubtful; see the notes after them."], "static_permittivity_along_a_b_c": {"r²SCAN+rVV10": [44.6, 52.8, 46.7], "LDA": [42.9, 50.5, 41.4]}, "optical_permittivity_along_a_b_c": {"LDA": [4.86, 4.87, 4.93]}, "soft_mode_along_a_b_c_per_cm": {"r²SCAN+rVV10": [141, 63, 73], "LDA": [144, 59, 83]}, "its_share_of_the_ions'_permittivity": {"r²SCAN+rVV10": [0.24, 0.3, 0.13], "LDA": [0.24, 0.25, 0.19]}, "gap_eV": {"r²SCAN+rVV10": 3.92, "LDA": 3.41, "HSE06": 4.95, "dielectric-dependent hybrid": 5.29}, "dielectric-dependent_hybrid's_share_of_exact_exchange": 0.205, "space_group": {"r²SCAN+rVV10": "Pmm2, with a polar distortion", "PBEsol": "Pmm2, with a polar distortion", "LDA": "Pmm2, with a polar distortion"}, "a_b_c_A": {"r²SCAN+rVV10": [4.154, 4.148, 4.161], "LDA": [4.105, 4.098, 4.118]}, "angles_deg": {"r²SCAN+rVV10": [90.0, 90.0, 90.0], "LDA": [90.0, 90.0, 90.0]}, "volume_per_formula_unit_A3": {"r²SCAN+rVV10": 71.7, "LDA": 69.28}, "mean_polar_shift_of_Zr_along_a_b_c_A": {"r²SCAN+rVV10": [0.0, 0.0, 0.036], "LDA": [0.0, 0.0, 0.04]}, "mean_angle_at_the_anions_that_join_octahedra_deg": {"r²SCAN+rVV10": 162.2, "LDA": 160.3}, "what_explains_them_in_r²SCAN+rVV10": {"by_element": {"Ca": {"mean_bond_A": 2.597, "shortest_bond_A": 2.445, "coordination": 6.9, "largest_shift_A": 0.4}, "Ba": {"mean_bond_A": 2.869, "shortest_bond_A": 2.657, "coordination": 10.1, "largest_shift_A": 0.12}, "Zr": {"mean_bond_A": 2.101, "shortest_bond_A": 2.062, "coordination": 6.0, "largest_shift_A": 0.07}, "O": {"largest_shift_A": 0.5}}, "framework's_bonds": {"lost": 0, "new": 0}, "valence_edge": {"over_the_mean_potential_at_the_oxygen_cores_eV": 121.63, "elements'_shares": {"O": 0.97}}, "conduction_edge": {"over_the_mean_potential_at_the_oxygen_cores_eV": 125.54, "elements'_shares": {"Zr": 0.88, "Ba": 0.05}}}, "changes": {"from": "perovskite BaZrO₃, stress-free", "1000 over the mean static permittivity": {"r²SCAN+rVV10": 0.2, "LDA": 1.8, "methods_agree_on_the_sign": "too close to tell"}, "the permittivity between fields of ±1 MV/cm along the most polarisable axis": {"r²SCAN+rVV10": 4.8, "LDA": 1.3, "methods_agree_on_the_sign": "too close to tell"}, "the gap, in eV": {"r²SCAN+rVV10": 0.18, "LDA": 0.13, "HSE06": 0.2, "methods_agree_on_the_sign": "yes"}}, "r²SCAN+rVV10_structure": {"cell_A": [[8.308, 0.0, 0.0], [0.0, 8.296, 0.0], [0.0, 0.0, 8.322]], "fractional_positions": {"Ca": "0.0000 0.0000 0.0457; 0.0000 0.0000 0.5061", "Ba": "0.0000 0.5000 0.9858; 0.0000 0.5000 0.4950; 0.5000 0.0000 0.0122; 0.5000 0.0000 0.5071; 0.5000 0.5000 0.9970; 0.5000 0.5000 0.5061", "Zr": "0.2477 0.2473 0.2525; 0.2446 0.2443 0.7506; 0.2477 0.7527 0.2525; 0.2446 0.7557 0.7506; 0.7523 0.2473 0.2525; 0.7554 0.2443 0.7506; 0.7523 0.7527 0.2525; 0.7554 0.7557 0.7506", "O": "0.2154 0.2155 0.9997; 0.0000 0.1987 0.2794; 0.2811 0.0000 0.2660; 0.2672 0.2701 0.4986; 0.0000 0.2762 0.7235; 0.2163 0.0000 0.7053; 0.2154 0.7845 0.9997; 0.0000 0.8013 0.2794; 0.2186 0.5000 0.2280; 0.2672 0.7299 0.4986; 0.0000 0.7238 0.7235; 0.2674 0.5000 0.7711; 0.7846 0.2155 0.9997; 0.5000 0.2721 0.2274; 0.7189 0.0000 0.2660; 0.7328 0.2701 0.4986; 0.5000 0.2254 0.7693; 0.7837 0.0000 0.7053; 0.7846 0.7845 0.9997; 0.5000 0.7279 0.2274; 0.7814 0.5000 0.2280; 0.7328 0.7299 0.4986; 0.5000 0.7746 0.7693; 0.7326 0.5000 0.7711"}}, "notes_on_the_results": {"doubts": ["In r²SCAN+rVV10, PBEsol and the LDA the cell is polar, so its permittivity may be a frozen ferroelectric's, and far from that at room temperature."]}, "run_times": ["a search with the learned potential PET-MAD, 3 runs (20 to 40 atoms): 64 to 179 s each on 16 vCPUs (AMD EPYC, Intel Xeon).", "PBEsol relaxation in VASP, 5 runs (40 atoms): 402 to 1,258 s each on 32 vCPUs (AMD EPYC).", "PBEsol forces on displaced atoms in VASP, 5 runs (40 atoms): 1,602 to 2,576 s each on 32 vCPUs (AMD EPYC).", "r²SCAN+rVV10 relaxation in VASP, 2 runs (40 atoms): 792 to 1,881 s each on 32 vCPUs (AMD EPYC, Intel Xeon).", "PBEsol permittivity and Born charges by perturbation theory in VASP, 2 runs (40 atoms): 2,594 to 2,876 s each on 32 vCPUs (Intel Xeon).", "r²SCAN+rVV10 forces on displaced atoms in VASP, 5 runs (40 atoms): 862 to 1,421 s each on 32 vCPUs (AMD EPYC).", "r²SCAN+rVV10 relaxation under constant forces in VASP, 2 runs (40 atoms): 791 to 1,546 s each on 32 vCPUs (AMD EPYC, Intel Xeon).", "r²SCAN+rVV10 levels on a fine mesh in VASP (40 atoms): 982 s on 32 vCPUs (AMD EPYC).", "PBEsol relaxation under constant forces in VASP (40 atoms): 794 s on 32 vCPUs (AMD EPYC).", "PBEsol levels on a fine mesh in VASP, 2 runs (40 atoms): 570 to 701 s each on 32 vCPUs (AMD EPYC).", "LDA relaxation in VASP (40 atoms): 449 s on 32 vCPUs (AMD EPYC).", "LDA forces on displaced atoms in VASP (40 atoms): 1,034 s on 32 vCPUs (Intel Xeon).", "LDA permittivity and Born charges by perturbation theory in VASP (40 atoms): 2,592 s on 32 vCPUs (AMD EPYC).", "LDA relaxation under constant forces in VASP (40 atoms): 302 s on 32 vCPUs (Intel Xeon).", "LDA levels on a fine mesh in VASP (40 atoms): 445 s on 32 vCPUs (AMD EPYC).", "HSE06 single point in VASP, 3 runs (20 to 40 atoms): 317 to 1,180 s each on 32 vCPUs (AMD EPYC).", "dielectric-dependent hybrid single point in VASP (40 atoms): 926 s on 32 vCPUs (AMD EPYC).", "PBEsol relaxation in VASP, 6 runs (20 atoms): 86 to 1,376 s each on 16 vCPUs (AMD EPYC, Intel Xeon).", "PBEsol forces on displaced atoms in VASP, 3 runs (20 atoms): 560 to 1,087 s each on 16 vCPUs (AMD EPYC).", "r²SCAN+rVV10 relaxation in VASP, 3 runs (20 atoms): 686 to 1,271 s each on 16 vCPUs (AMD EPYC, Intel Xeon).", "PBEsol permittivity and Born charges by perturbation theory in VASP, 2 runs (20 atoms): 764 to 784 s each on 16 vCPUs (AMD EPYC).", "r²SCAN+rVV10 forces on displaced atoms in VASP, 4 runs (20 atoms): 710 to 1,099 s each on 16 vCPUs (AMD EPYC).", "LDA relaxation in VASP, 2 runs (20 atoms): 154 to 296 s each on 16 vCPUs (AMD EPYC).", "LDA forces on displaced atoms in VASP, 2 runs (20 atoms): 442 to 508 s each on 16 vCPUs (AMD EPYC).", "PBEsol levels on a fine mesh in VASP, 2 runs (20 atoms): 126 to 147 s each on 16 vCPUs (AMD EPYC, Intel Xeon)."]}